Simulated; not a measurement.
{"material": "AuGa₂ on GaAs(001)", "family": "semiconductors under one contact", "design": {"semiconductor": "GaAs", "face": "(001)", "contact": "AuGa2"}, "name": "AuGa₂ on GaAs(001)", "semiconductor": "GaAs", "semiconductor_face": "(001)", "contact": "AuGa2", "contact_structure": "fluorite type", "contact_space_group": "Fm-3m", "spin": "none, so any magnetic order is left out", "terminating_element": null, "segregated_element": null, "method": "Periodic cells of alternating semiconductor and contact, each with two interfaces and its own orientation of the contact, which takes the strain. The learned potential PET-MAD chose each cell's endings and arrangement. Our DFT code then relaxed all but the semiconductor's middle in r²SCAN (PAW, 480 eV). A barrier joins r²SCAN's Fermi level to the bulk's HSE06 band edges through the electrostatic potential in that middle, with spin–orbit coupling in the valence edge. It and the interface energy are means of the cell's two interfaces. The interface energy is against the bulk semiconductor and the strained contact, whose strain energy is the learned potential's, at the chemical potentials given, which are in the middle of any range that is left free, and against the pure element for any added atoms. That with no reservoir has each cell at the potentials that favour it least, of those that the two crystals allow. A relaxation has settled once its forces are under 0.12 eV/Å and the next step promises under 0.03 eV, or once they are under 0.35 eV/Å and two steps have gained under 0.03 eV.", "check_against_measurements": {"summary": "The calculated electron barriers were compared with 84 published values, for cleanly laid metals and a few silicides on 16 semiconductors, and their difference between two semiconductors under one contact was 0.42 eV off (root mean square), or 0.38 eV without two partly finished cases. Diamond, SiC, GaN and ZnO were then set aside, as their barriers had been 0.6 to 1.2 eV off in separate checks of changing the contact, and on the other eleven it was 0.30 eV off, against 0.58 eV for predicting none, with barriers that were 0.16 eV too low on average, and nearly 0.4 eV on ZnS, ZnTe and CdTe. The difference between two contacts on one III–V crystal was worse than predicting none, and so was that between two nitrides or other such compounds on Si or Ge. On Ge, counting a later comparison, six of the seven contacts that were calculated under 0.35 eV measure 0.49 to 0.60. The ordered alloys, InAs, GaSb, AlSb, AlP, BP, BAs, BeTe, CdSe, the polar faces of CdS, compound contacts on any of these but Si and Ge, hole barriers, interface energies and the effect of changing the face are unchecked.", "properties": {"electron barrier": {"bar": "missed, with an error in a change of 0.42 eV, against a bar of 0.40 and 1.50 for predicting no change, once two partly finished cases are counted", "least_change_taken_as_resolved": "0.45 eV"}}, "failed": {"a barrier's change between two contacts on one III–V crystal": "an error in a change of 0.22 eV, against a bar of 0.40 and 0.17 for predicting no change", "a barrier's change between two nitrides or other such compounds on Si or Ge": "an error in a change of 0.36 eV, against a bar of 0.40 and 0.26 for predicting no change"}}, "notes": ["with one cell, the barrier is that of the arrangement found, and another search could give a different one", "arsenic's chemical potential is against its layers as r²SCAN relaxed them, which lie much further apart than in grey arsenic", "every interface is clean and at 0 K; the search lets the outer 3 to 4 Å of each crystal mix, which for a reactive metal can take up most or all of the contact, as that may be only 11 Å thick", "the search is short and can miss the lowest arrangement, and the barriers have no image lowering or band bending", "the k-mesh is shifted to leave out the zone's centre, so states at a band's very edge aren't sampled; a negative barrier means that the Fermi level lies in the band, and its size is rough", "VASP supplied the band edges' small steps from the k-mesh to the true extrema, and the spin–orbit shift"], "electron_barrier_eV": 0.85, "hole_barrier_eV": 0.37, "hse06_band_gap_eV": 1.23, "interface_energy_J_per_m2": 0.69, "interface_energy_with_no_reservoir_J_per_m2": 0.74, "values_are": "means over the cells", "cells_without_a_result": 0, "barrier_standard_error_eV": 0.14, "barrier_standard_error_is": "from the 0.14 eV by which such a contact's cells usually scatter", "chemical_potentials_against_the_elements_eV": {"Ga": -0.17, "As": -0.74, "Au": -0.34}, "cells": [{"contact_face": "(100)", "contact_strains_percent": [3.9, 3.9], "area_angstrom2": 80.4, "formula": "As40Au20Ga77", "electron_barrier_eV": 0.85, "hole_barrier_eV": 0.37, "interface_energy_J_per_m2": 0.69, "k_mesh": [4, 4, 1], "largest_force_eV_per_angstrom": 0.049, "relaxation_settled": true, "thickest_mixed_layer_angstrom": 0.0, "contact_atoms": 57, "contact_atoms_over_3.6_angstrom_from_the_semiconductors": 38, "structure_from_the_learned_potential": {"lattice_angstrom": [[4.01, 8.019, 0.0], [-8.019, 4.01, 0.0], [0.009, 2.014, 36.502]], "species": ["Ga", "Ga", "Ga", "Ga", "Ga", "Ga", "Ga", "Ga", "Au", "Au", "Au", "Au", "Ga", "Ga", "Ga", "Ga", "Ga", "As", "As", "As", "As", "As", "Ga", "Ga", "Ga", "Ga", "Ga", "As", "As", "As", "As", "As", "Ga", "Ga", "Ga", "Ga", "Ga", "As", "As", "As", "As", "As", "Ga", "Ga", "Ga", "Ga", "Ga", "As", "As", "As", "As", "As", "Ga", "Ga", "Ga", "Ga", "Ga", "As", "As", "As", "As", "As", "Ga", "Ga", "Ga", "Ga", "Ga", "As", "As", "As", "As", "As", "Ga", "Ga", "Ga", "Ga", "Ga", "As", "As", "As", "As", "As", "Ga", "Ga", "Ga", "Ga", "Ga", "As", "As", "As", "As", "As", "Ga", "Ga", "Ga", "Ga", "Ga", "Au", "Au", "Au", "Au", "Ga", "Ga", "Ga", "Ga", "Ga", "Ga", "Ga", "Ga", "Au", "Au", "Au", "Au", "Ga", "Ga", "Ga", "Ga", "Ga", "Ga", "Ga", "Ga", "Au", "Au", "Au", "Au", "Ga", "Ga", "Ga", "Ga", "Ga", "Ga", "Ga", "Ga", "Au", "Au", "Au", "Au"], "cartesian_positions_angstrom": [[3.5, 7.887, -15.442], [0.502, 4.127, -15.439], [-5.957, 5.485, -15.41], [-2.087, 2.532, -15.41], [-0.662, 9.666, -15.348], [-3.353, 6.358, -15.35], [-0.351, 6.741, -15.243], [-3.662, 9.29, -15.245], [-6.232, 3.29, -14.235], [-1.792, 4.722, -14.229], [1.353, 8.369, -14.164], [-5.361, 7.662, -14.172], [-4.016, 4.001, -12.972], [0.368, 3.986, -12.769], [3.641, 8.031, -12.766], [-3.296, 8.051, -12.605], [-0.724, 7.969, -12.605], [-4.01, 5.976, -11.404], [-4.002, 2.025, -11.406], [0.004, 1.998, -11.379], [-0.014, 5.957, -11.343], [-3.989, 10.066, -11.341], [-5.992, 6.01, -9.954], [-2.02, 2.001, -9.955], [-2.034, 5.91, -9.929], [-1.968, 10.12, -9.931], [2.006, 6.01, -9.924], [-2.004, 8.015, -8.585], [2.009, 8.021, -8.519], [-6.015, 8.01, -8.52], [-2.015, 3.963, -8.473], [-6.0, 4.048, -8.473], [-0.02, 8.016, -7.125], [-3.988, 8.02, -7.125], [0.008, 4.002, -7.087], [-0.005, 0.004, -7.087], [-4.008, 4.008, -7.056], [-4.014, 1.986, -5.668], [-4.004, 6.028, -5.669], [-4.008, 10.016, -5.679], [0.001, 2.002, -5.661], [-0.001, 6.018, -5.679], [2.005, 6.015, -4.253], [-2.005, 2.005, -4.253], [-2.005, 6.015, -4.253], [-2.005, 10.024, -4.253], [-6.015, 6.015, -4.253], [2.005, 8.019, -2.835], [-2.005, 4.01, -2.835], [-2.005, 8.019, -2.835], [-6.015, 4.01, -2.835], [2.005, 4.01, -2.835], [-4.01, 8.019, -1.418], [4.01, 8.019, -1.418], [0.0, 4.01, -1.418], [0.0, 8.019, -1.418], [-4.01, 4.01, -1.418], [-4.01, 10.024, 0.0], [0.0, 2.005, 0.0], [0.0, 6.015, 0.0], [-4.01, 2.005, 0.0], [-4.01, 6.015, 0.0], [-2.005, 6.015, 1.418], [-2.005, 10.024, 1.418], [-6.015, 6.015, 1.418], [2.005, 6.015, 1.418], [-2.005, 2.005, 1.418], [-2.005, 8.019, 2.835], [-6.015, 4.01, 2.835], [2.005, 4.01, 2.835], [2.005, 8.019, 2.835], [-2.005, 4.01, 2.835], [0.0, 4.01, 4.253], [0.0, 8.019, 4.253], [-4.01, 4.01, 4.253], [-4.01, 8.019, 4.253], [0.0, 0.0, 4.253], [0.037, 6.006, 5.647], [-4.005, 2.0, 5.677], [-4.01, 6.014, 5.712], [-4.016, 10.028, 5.677], [-0.042, 2.012, 5.646], [-2.005, 10.026, 7.082], [-6.1, 6.046, 7.081], [-1.922, 5.988, 7.086], [2.005, 5.996, 7.118], [-2.009, 2.027, 7.12], [-6.07, 4.029, 8.5], [-1.962, 8.006, 8.506], [1.999, 8.019, 8.54], [1.974, 4.009, 8.561], [-1.983, 4.012, 8.566], [-4.061, 4.734, 9.764], [-3.975, 7.301, 9.768], [0.014, 8.403, 9.925], [-4.035, 11.661, 9.927], [-0.003, 4.016, 10.126], [-4.37, 9.368, 11.329], [-3.647, 2.669, 11.326], [0.724, 1.79, 11.375], [-0.723, 6.238, 11.38], [-5.278, 4.361, 12.416], [-2.738, 7.678, 12.416], [-5.672, 7.358, 12.516], [-2.352, 4.681, 12.519], [1.465, 5.944, 12.56], [-1.465, 2.089, 12.56], [-3.873, 11.522, 12.594], [-0.132, 8.536, 12.594], [-2.003, 10.027, 13.793], [-0.003, 4.016, 13.943], [2.008, 8.024, 14.062], [-4.011, 6.02, 14.07], [-0.983, 2.033, 15.406], [-0.052, 9.052, 15.409], [-5.038, 3.965, 15.356], [-3.951, 11.012, 15.41], [0.982, 5.997, 15.405], [-1.995, 5.002, 15.407], [-2.987, 8.076, 15.359], [-6.026, 7.048, 15.405], [-5.002, 9.051, 16.833], [-1.005, 7.04, 16.832], [-7.012, 5.006, 16.834], [-3.018, 2.995, 16.831], [-4.05, 11.062, 18.324], [1.031, 6.084, 18.259], [0.046, 8.999, 18.323], [-3.025, 8.014, 18.26], [-5.983, 7.013, 18.24], [-1.033, 1.95, 18.256], [-2.047, 5.038, 18.241], [-4.996, 4.03, 18.259], [-4.017, 6.025, 19.734], [-0.007, 4.015, 19.569], [-2.0, 10.028, 19.607], [2.006, 8.022, 19.883]]}, "structure_relaxed_in_r2scan": {"lattice_angstrom": [[4.01, 8.019, 0.0], [-8.019, 4.01, 0.0], [0.003, 2.011, 36.47]], "species": ["Ga", "Ga", "Ga", "Ga", "Ga", "Ga", "Ga", "Ga", "Au", "Au", "Au", "Au", "Ga", "Ga", "Ga", "Ga", "Ga", "As", "As", "As", "As", "As", "Ga", "Ga", "Ga", "Ga", "Ga", "As", "As", "As", "As", "As", "Ga", "Ga", "Ga", "Ga", "Ga", "As", "As", "As", "As", "As", "Ga", "Ga", "Ga", "Ga", "Ga", "As", "As", "As", "As", "As", "Ga", "Ga", "Ga", "Ga", "Ga", "As", "As", "As", "As", "As", "Ga", "Ga", "Ga", "Ga", "Ga", "As", "As", "As", "As", "As", "Ga", "Ga", "Ga", "Ga", "Ga", "As", "As", "As", "As", "As", "Ga", "Ga", "Ga", "Ga", "Ga", "As", "As", "As", "As", "As", "Ga", "Ga", "Ga", "Ga", "Ga", "Au", "Au", "Au", "Au", "Ga", "Ga", "Ga", "Ga", "Ga", "Ga", "Ga", "Ga", "Au", "Au", "Au", "Au", "Ga", "Ga", "Ga", "Ga", "Ga", "Ga", "Ga", "Ga", "Au", "Au", "Au", "Au", "Ga", "Ga", "Ga", "Ga", "Ga", "Ga", "Ga", "Ga", "Au", "Au", "Au", "Au"], "cartesian_positions_angstrom": [[3.508, 7.86, -15.41], [0.494, 4.16, -15.409], [-5.878, 5.471, -15.416], [-2.159, 2.545, -15.415], [-0.674, 9.667, -15.328], [-3.343, 6.359, -15.331], [-0.36, 6.732, -15.231], [-3.654, 9.3, -15.233], [-6.217, 3.31, -14.201], [-1.808, 4.702, -14.196], [1.359, 8.344, -14.134], [-5.37, 7.688, -14.139], [-4.015, 4.004, -12.939], [0.342, 3.985, -12.774], [3.667, 8.037, -12.773], [-3.279, 8.041, -12.605], [-0.737, 7.987, -12.604], [-4.011, 5.977, -11.381], [-4.008, 2.031, -11.381], [0.001, 2.001, -11.377], [0.013, 5.977, -11.34], [-4.023, 10.054, -11.34], [-6.0, 6.012, -9.945], [-2.018, 2.001, -9.946], [-2.017, 5.916, -9.926], [-1.992, 10.116, -9.927], [2.005, 6.012, -9.906], [-2.004, 8.017, -8.581], [2.01, 8.025, -8.509], [-6.019, 8.008, -8.51], [-2.009, 3.964, -8.471], [-6.009, 4.049, -8.471], [-0.019, 8.019, -7.121], [-3.99, 8.016, -7.121], [0.008, 4.002, -7.079], [-0.007, 0.003, -7.079], [-4.009, 4.008, -7.059], [-4.015, 1.99, -5.67], [-4.004, 6.026, -5.67], [-4.008, 10.016, -5.679], [0.0, 2.003, -5.66], [-0.002, 6.02, -5.68], [2.005, 6.015, -4.253], [-2.005, 2.005, -4.253], [-2.005, 6.015, -4.253], [-2.005, 10.024, -4.253], [-6.015, 6.015, -4.253], [2.005, 8.019, -2.835], [-2.005, 4.01, -2.835], [-2.005, 8.019, -2.835], [-6.015, 4.01, -2.835], [2.005, 4.01, -2.835], [-4.01, 8.019, -1.418], [4.01, 8.019, -1.418], [0.0, 4.01, -1.418], [0.0, 8.019, -1.418], [-4.01, 4.01, -1.418], [-4.01, 10.024, 0.0], [0.0, 2.005, 0.0], [0.0, 6.015, 0.0], [-4.01, 2.005, 0.0], [-4.01, 6.015, 0.0], [-2.005, 6.015, 1.418], [-2.005, 10.024, 1.418], [-6.015, 6.015, 1.418], [2.005, 6.015, 1.418], [-2.005, 2.005, 1.418], [-2.005, 8.019, 2.835], [-6.015, 4.01, 2.835], [2.005, 4.01, 2.835], [2.005, 8.019, 2.835], [-2.005, 4.01, 2.835], [0.0, 4.01, 4.253], [0.0, 8.019, 4.253], [-4.01, 4.01, 4.253], [-4.01, 8.019, 4.253], [0.0, 0.0, 4.253], [0.041, 6.012, 5.65], [-4.004, 1.998, 5.675], [-4.011, 6.015, 5.709], [-4.019, 10.032, 5.675], [-0.045, 2.007, 5.649], [-2.006, 10.024, 7.071], [-6.097, 6.025, 7.08], [-1.927, 6.005, 7.081], [2.007, 6.002, 7.124], [-2.011, 2.018, 7.125], [-6.042, 4.0, 8.498], [-1.985, 8.03, 8.499], [2.002, 8.02, 8.567], [1.971, 4.0, 8.542], [-1.978, 4.02, 8.545], [-4.04, 4.742, 9.776], [-3.989, 7.29, 9.776], [-0.004, 8.368, 9.943], [-4.013, 11.684, 9.943], [-0.003, 4.011, 10.104], [-4.306, 9.377, 11.319], [-3.716, 2.654, 11.317], [0.7, 1.809, 11.364], [-0.704, 6.213, 11.364], [-5.303, 4.382, 12.409], [-2.719, 7.65, 12.409], [-5.659, 7.352, 12.502], [-2.368, 4.683, 12.503], [1.479, 5.887, 12.534], [-1.482, 2.138, 12.535], [-3.847, 11.533, 12.588], [-0.164, 8.52, 12.588], [-2.007, 10.024, 13.782], [-0.004, 4.013, 13.96], [2.005, 8.021, 13.988], [-4.014, 6.017, 14.08], [-0.961, 2.026, 15.375], [-0.065, 9.065, 15.368], [-5.025, 3.953, 15.344], [-3.945, 10.99, 15.369], [0.957, 6.0, 15.375], [-1.991, 5.015, 15.398], [-3.002, 8.079, 15.346], [-6.033, 7.026, 15.397], [-5.041, 9.059, 16.811], [-0.985, 7.054, 16.828], [-7.038, 4.984, 16.828], [-2.983, 2.98, 16.809], [-4.072, 11.036, 18.325], [1.027, 6.085, 18.288], [0.065, 9.018, 18.324], [-3.021, 8.033, 18.227], [-6.004, 7.012, 18.22], [-1.033, 1.942, 18.288], [-2.029, 5.03, 18.222], [-5.002, 4.006, 18.228], [-4.016, 6.022, 19.626], [-0.008, 4.014, 19.624], [-2.003, 10.026, 19.588], [2.005, 8.021, 19.894]]}}], "notes_on_the_results": {"notes": ["the search could add or remove atoms at the chemical potentials given, as if from a reservoir, and the interface energy includes what that gained; had the two crystals been their only source, with pure elements left over, the same cells would give 0.74 J/m², or less if those elements reacted in turn", "the calculated gap is 0.2 to 0.4 eV narrower than the measured one"]}, "run_times": ["structure search with the learned potential PET-MAD (137 atoms): 498 s on 16 vCPUs (AMD EPYC).", "r²SCAN relaxation in our DFT code (137 atoms): 332 s on 16 vCPUs (Intel Xeon).", "r²SCAN single point in our DFT code (137 atoms): 334 s on 60 vCPUs (AMD EPYC)."]}